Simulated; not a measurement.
{"series": "Guests making the same hops into vacancies of amorphous Co₅₀Ta₅₀: hop 1, between sites of Co", "what_changes": "the guest", "about": "These values are gathered from the members' own records, and the series may have further members that aren't given here. A pair of members is compared in the methods that have both. The methods disagree on it if two put it in opposite orders, each by more than any stated margin, and it's otherwise too close to tell if one is within that margin. Signs are counted likewise. A percentage is null where the mean size is within the margin. Agreement between methods doesn't show that they're right.", "quantities": [{"quantity": "the energy of putting the guest on that site, against both elements, in eV", "methods_and_checks": ["Plane-wave PAW DFT, on paths that a learned potential proposed, in cells of 100 to 120 atoms that learned potentials quenched. The other methods are single points on them, and PBEsol's and RPBE's are scaled to their own volumes. This missed its check. In 14 cases in glasses of metals alone, changes between guests in the main method's mean activation over the host's own atom were set against those in measured activation energies of diffusion (Hahn et al., 1987; Dörner and Mehrer, 1991; Sharma et al., 1994; Faupel et al., 2003). They were off by a mean of 0.28 eV, or 99% of their measured size, and 3 of the 6 over 0.3 eV had the right sign. No barrier, binding, substitution energy or vacancy's energy was checked by itself. Sites differ, and one guest's barriers in one host scatter by a median 60% of their mean."], "members": [{"member": "Li"}, {"member": "Be"}, {"member": "B"}, {"member": "Na"}, {"member": "Mg"}, {"member": "Al"}, {"member": "Si"}, {"member": "P"}, {"member": "K"}, {"member": "Ti"}, {"member": "V"}, {"member": "Cr"}, {"member": "Mn"}, {"member": "Fe"}, {"member": "Ni"}, {"member": "Cu"}, {"member": "Zn"}, {"member": "Ga"}, {"member": "Ge"}, {"member": "Y"}, {"member": "Zr"}, {"member": "Nb"}, {"member": "Mo"}, {"member": "Ru"}, {"member": "Rh"}, {"member": "Pd"}, {"member": "Ag"}, {"member": "In"}, {"member": "Sn"}, {"member": "Sb"}, {"member": "La"}, {"member": "Hf"}, {"member": "Ta"}, {"member": "W"}, {"member": "Re"}, {"member": "Ir"}, {"member": "Pt"}, {"member": "Au"}, {"member": "Bi"}]}, {"quantity": "the guest's binding to the vacancy, positive where they attract, in eV", "methods_and_checks": ["Plane-wave PAW DFT, on paths that a learned potential proposed, in cells of 100 to 120 atoms that learned potentials quenched. The other methods are single points on them, and PBEsol's and RPBE's are scaled to their own volumes. This missed its check. In 14 cases in glasses of metals alone, changes between guests in the main method's mean activation over the host's own atom were set against those in measured activation energies of diffusion (Hahn et al., 1987; Dörner and Mehrer, 1991; Sharma et al., 1994; Faupel et al., 2003). They were off by a mean of 0.28 eV, or 99% of their measured size, and 3 of the 6 over 0.3 eV had the right sign. No barrier, binding, substitution energy or vacancy's energy was checked by itself. Sites differ, and one guest's barriers in one host scatter by a median 60% of their mean."], "members": [{"member": "Li"}, {"member": "Be"}, {"member": "B"}, {"member": "Na"}, {"member": "Mg"}, {"member": "Al"}, {"member": "Si"}, {"member": "P"}, {"member": "K"}, {"member": "Ti"}, {"member": "V"}, {"member": "Cr"}, {"member": "Mn"}, {"member": "Fe"}, {"member": "Ni"}, {"member": "Cu"}, {"member": "Zn"}, {"member": "Ga"}, {"member": "Ge"}, {"member": "Y"}, {"member": "Zr"}, {"member": "Nb"}, {"member": "Mo"}, {"member": "Ru"}, {"member": "Rh"}, {"member": "Pd"}, {"member": "Ag"}, {"member": "In"}, {"member": "Sn"}, {"member": "Sb"}, {"member": "La"}, {"member": "Hf"}, {"member": "Ta"}, {"member": "W"}, {"member": "Re"}, {"member": "Ir"}, {"member": "Pt"}, {"member": "Au"}, {"member": "Bi"}]}, {"quantity": "the hop's barrier, in eV", "methods_and_checks": ["Plane-wave PAW DFT, on paths that a learned potential proposed, in cells of 100 to 120 atoms that learned potentials quenched. The other methods are single points on them, and PBEsol's and RPBE's are scaled to their own volumes. This missed its check. In 14 cases in glasses of metals alone, changes between guests in the main method's mean activation over the host's own atom were set against those in measured activation energies of diffusion (Hahn et al., 1987; Dörner and Mehrer, 1991; Sharma et al., 1994; Faupel et al., 2003). They were off by a mean of 0.28 eV, or 99% of their measured size, and 3 of the 6 over 0.3 eV had the right sign. No barrier, binding, substitution energy or vacancy's energy was checked by itself. Sites differ, and one guest's barriers in one host scatter by a median 60% of their mean."], "members": [{"member": "Li"}, {"member": "Be"}, {"member": "B"}, {"member": "Na"}, {"member": "Mg"}, {"member": "Al"}, {"member": "Si"}, {"member": "P"}, {"member": "K"}, {"member": "Ti"}, {"member": "V"}, {"member": "Cr"}, {"member": "Mn"}, {"member": "Fe"}, {"member": "Co"}, {"member": "Ni"}, {"member": "Cu"}, {"member": "Zn"}, {"member": "Ga"}, {"member": "Ge"}, {"member": "Y"}, {"member": "Zr"}, {"member": "Nb"}, {"member": "Mo"}, {"member": "Ru"}, {"member": "Rh"}, {"member": "Pd"}, {"member": "Ag"}, {"member": "In"}, {"member": "Sn"}, {"member": "Sb"}, {"member": "La"}, {"member": "Hf"}, {"member": "Ta"}, {"member": "W"}, {"member": "Re"}, {"member": "Ir"}, {"member": "Pt"}, {"member": "Au"}, {"member": "Bi"}]}, {"quantity": "the energy of forming the vacancy beside the guest and making the hop, over that for the host's own atom, in eV", "methods_and_checks": ["Plane-wave PAW DFT, on paths that a learned potential proposed, in cells of 100 to 120 atoms that learned potentials quenched. The other methods are single points on them, and PBEsol's and RPBE's are scaled to their own volumes. This missed its check. In 14 cases in glasses of metals alone, changes between guests in the main method's mean activation over the host's own atom were set against those in measured activation energies of diffusion (Hahn et al., 1987; Dörner and Mehrer, 1991; Sharma et al., 1994; Faupel et al., 2003). They were off by a mean of 0.28 eV, or 99% of their measured size, and 3 of the 6 over 0.3 eV had the right sign. No barrier, binding, substitution energy or vacancy's energy was checked by itself. Sites differ, and one guest's barriers in one host scatter by a median 60% of their mean."], "members": [{"member": "Li"}, {"member": "Be"}, {"member": "B"}, {"member": "Na"}, {"member": "Mg"}, {"member": "Al"}, {"member": "Si"}, {"member": "P"}, {"member": "K"}, {"member": "Ti"}, {"member": "V"}, {"member": "Cr"}, {"member": "Mn"}, {"member": "Fe"}, {"member": "Ni"}, {"member": "Cu"}, {"member": "Zn"}, {"member": "Ga"}, {"member": "Ge"}, {"member": "Y"}, {"member": "Zr"}, {"member": "Nb"}, {"member": "Mo"}, {"member": "Ru"}, {"member": "Rh"}, {"member": "Pd"}, {"member": "Ag"}, {"member": "In"}, {"member": "Sn"}, {"member": "Sb"}, {"member": "La"}, {"member": "Hf"}, {"member": "Ta"}, {"member": "W"}, {"member": "Re"}, {"member": "Ir"}, {"member": "Pt"}, {"member": "Au"}, {"member": "Bi"}]}]}